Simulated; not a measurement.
{"material": "amorphous SiO₂/largely crystalline HfO₂ with an oxide layer of 75% Sc and 25% Sm", "family": "dipole layers between amorphous silica and largely crystalline hafnia", "design": {"dopant": "Sm", "codopant": "Sc", "share": 75}, "added_cations_1e14_per_cm2": {"Sc": 5.44, "Sm": 1.81}, "method": "Learned potentials made this structure. NEP89 quenched the two films, and PET-MAD relaxed them, and then, with every mass set to 25 u, melted the middle of the stack at 5000 K, held it at 3200 K for 4.5 ps, cooled it to 1400 K in 9 ps and then to 100 K, and relaxed it. r²SCAN in our DFT code at 500 eV (PAW, Γ point, dipole correction) then relaxed it for up to 12 steps, towards 0.12 eV/Å. Atoms tagged 0 stayed where the potentials put them, and those tagged 2 moved as one body. The undoped stacks' and crystalline oxides' values were calculated beforehand in our DFT code, with the same PAW files. A threshold shift is the vacuum step of a blank, which is the same stack with a layer of HfO₂, less this stack's. The learned potential is poor for open 4f shells, so it melted Y in place of Sm, and only the DFT relaxation tells the two apart. There Sm is trivalent, with its 4f electrons held in the core, so their levels are left out of the gap.", "check_against_measurements": "This method missed its check: for six elements, differences between mean shifts were 0.32 V off, where 0.25 was allowed and predicting no change gives 0.44. That supports a large change's direction, and not its size. The other quantities are unchecked. Measured with Sc alone, in other stacks: −0.05 V for a whole film of its oxide, with fixed charge taken out (Adachi et al., ECS Transactions 11(4), 157, 2007). No measured shift was compared for Sm.", "limits": "There is no silicon channel, gate metal or fixed charge, and the layer was put at the interface by hand. The potentials have no explicit long-range electrostatics. PET-MAD's energies favour large dipoles more than r²SCAN's do, so it probably exaggerates differences between layers. The slab's free faces can set its gap. The melt's height is fixed by an assumed volume for each oxide, which the added thickness mostly repeats.", "note": "This is one small glass. Its step scatters from glass to glass by 0.6 to 1.2 V, depending on the layer, so only the mean of many is a prediction. A state's shares are as our DFT code divides it among the atoms, and another division would give other shares.", "caution": "Some of these results are doubtful; see the notes after them.", "zero_of_the_shifts": "The blank only adds HfO₂ to HfO₂, which should shift nothing, yet its vacuum step lies 0.26 ± 0.05 V from that of the stack with no layer, for an unknown cause. So the zero of these shifts is unsure by about that much, and those from the blank were mostly more negative than the measured ones. This layer's mean shift is negative from the blank and positive from the stack with no layer, so the calculation doesn't show which way it moves a threshold.", "threshold_shift_of_all_cells_V": {"mean": -0.193, "standard_error": 0.064, "cells": 128, "mean_from_the_stack_with_no_layer": 0.072}, "r2SCAN": {"vacuum_step_hafnia_less_silica_eV": -2.047, "slab_gap_eV": 3.327, "highest_filled_state_shares": {"O": 0.95, "Si": 0.04, "Hf": 0.0, "Sc": 0.0, "Sm": 0.01}, "lowest_empty_state_shares": {"O": 0.32, "Si": 0.01, "Hf": 0.2, "Sc": 0.46, "Sm": 0.0}, "threshold_shift_V": 0.78, "largest_force_left_eV_per_angstrom": 0.108, "dopants": {"Sc": {"effective_coordination_number": 5.15, "oxygen_bond_angstrom": 2.101, "share_of_its_oxygens_on_Si": 0.48, "share_of_its_oxygens_on_Hf": 0.68}, "Sm": {"effective_coordination_number": 5.42, "oxygen_bond_angstrom": 2.331, "share_of_its_oxygens_on_Si": 0.7, "share_of_its_oxygens_on_Hf": 0.3}}, "Si_O_Si_bridges": 39, "oxygens_on_one_Si": 18, "O_O_bonds": 0}, "structure_from_the_learned_potentials": {"cell_angstrom": [10.5, 10.5, 29.0], "elements": "O O Si O O O O O O Si Si O Si Si Si O O O Si O O O Si O O O Si Si O O Si O O O Si O Si O O Si O O O O O Si O Si O Si Si O O Si Si Si O O O O O Si O O O O Si Si O O O O Hf O O Hf Hf O O Hf O O O Hf O O O O O O O O O Hf O O O Hf Hf O O Hf O Hf O O Hf O Hf O Hf O O O Hf O Hf Hf O O O O O Hf Hf O Hf Hf Hf Hf O O O O O O Hf O O O O Hf O O O Sc Sc O O Sc Sc Sm Sm O O O O O O O O Sc Sc O", "tags": "01111011100000101111101111100001011011100010001001100011011011101101010121122121111122211211222211222111122221212111122222112112111111221122222211111111111111111111", "positions_angstrom": [[4.499, 5.243, 8.118], [2.128, 2.852, 9.659], [8.302, 4.937, 12.68], [6.704, 8.242, 13.454], [8.295, 6.27, 15.986], [5.368, 9.921, 7.948], [9.66, 1.701, 14.972], [10.154, 2.605, 9.873], [1.184, 3.42, 14.206], [0.792, 3.009, 8.769], [7.914, 2.068, 6.494], [8.447, 5.785, 8.628], [2.76, 0.124, 5.754], [0.438, 2.083, 5.984], [7.674, 5.944, 10.082], [2.792, 8.955, 5.34], [6.079, 1.622, 15.223], [7.524, 7.429, 10.81], [2.942, 9.651, 13.871], [8.523, 4.988, 11.077], [0.942, 0.326, 10.538], [0.823, 3.657, 5.599], [6.435, 8.165, 11.804], [6.242, 1.148, 9.92], [0.42, 6.505, 14.634], [8.722, 0.753, 10.933], [2.697, 3.87, 13.789], [3.788, 9.513, 8.141], [1.086, 4.467, 8.05], [6.609, 2.054, 5.489], [2.963, 7.455, 6.171], [4.94, 7.748, 11.633], [4.731, 3.863, 5.864], [9.252, 3.797, 13.316], [4.642, 5.019, 9.713], [4.02, 1.155, 5.335], [3.234, 2.836, 10.819], [0.805, 7.021, 12.08], [6.631, 9.811, 11.664], [8.201, 5.135, 7.171], [9.337, 1.757, 5.741], [6.716, 5.608, 6.602], [0.084, 1.719, 12.502], [8.079, 3.522, 7.198], [2.84, 0.066, 7.373], [6.01, 0.874, 8.364], [6.182, 5.417, 9.965], [5.057, 2.26, 6.022], [9.622, 5.495, 6.4], [10.229, 1.359, 10.944], [7.126, 0.808, 11.224], [3.342, 8.028, 7.648], [1.396, 0.926, 5.294], [5.08, 5.308, 6.589], [2.51, 10.456, 10.881], [10.3, 2.695, 13.789], [7.493, 1.018, 7.685], [2.548, 9.552, 12.259], [8.79, 6.406, 13.224], [1.676, 6.366, 6.188], [3.465, 5.757, 10.459], [7.227, 5.089, 16.248], [3.396, 1.267, 11.224], [4.261, 6.503, 5.791], [3.275, 9.642, 9.703], [9.745, 8.678, 13.607], [0.707, 5.04, 6.538], [10.294, 7.135, 13.284], [0.707, 1.94, 7.566], [4.586, 3.446, 10.206], [5.08, 1.998, 7.635], [6.697, 1.604, 12.573], [9.118, 4.681, 22.167], [5.566, 10.173, 19.752], [7.549, 10.454, 17.778], [3.867, 2.094, 23.273], [7.367, 2.095, 23.275], [7.684, 7.823, 18.549], [5.616, 6.044, 23.648], [2.077, 8.85, 18.219], [2.197, 10.17, 20.046], [5.634, 7.396, 19.816], [10.478, 7.629, 18.506], [7.791, 8.1, 15.097], [0.363, 8.818, 21.891], [9.119, 3.239, 23.697], [3.866, 8.817, 21.888], [2.188, 4.865, 20.017], [5.566, 2.193, 19.89], [3.87, 6.095, 21.689], [0.466, 10.27, 18.022], [1.914, 7.646, 16.64], [7.361, 8.816, 21.89], [9.111, 9.93, 22.174], [7.364, 6.097, 21.689], [9.112, 0.795, 23.647], [0.747, 5.09, 17.773], [0.518, 6.054, 19.581], [5.614, 9.933, 22.177], [7.371, 3.567, 21.881], [2.116, 3.236, 23.691], [0.333, 1.008, 19.615], [3.46, 10.377, 17.708], [5.533, 3.578, 18.455], [9.127, 5.32, 20.005], [0.367, 6.098, 21.688], [5.619, 4.683, 22.166], [5.615, 0.798, 23.654], [0.363, 7.34, 23.278], [9.079, 10.135, 20.048], [3.865, 7.341, 23.277], [4.071, 7.789, 17.975], [9.111, 8.485, 23.702], [5.611, 4.895, 20.037], [7.776, 1.561, 16.132], [2.179, 7.418, 19.703], [7.311, 6.168, 19.601], [0.365, 2.094, 23.271], [2.114, 6.041, 23.644], [3.869, 3.565, 21.879], [2.115, 0.795, 23.644], [0.363, 0.846, 21.688], [6.987, 5.06, 17.887], [7.445, 1.146, 19.508], [7.361, 7.341, 23.278], [4.044, 2.387, 17.797], [2.21, 3.657, 18.051], [2.114, 9.928, 22.172], [5.876, 8.751, 18.25], [3.88, 6.347, 19.551], [7.866, 10.241, 14.99], [9.222, 2.11, 19.406], [2.003, 2.199, 19.46], [1.753, 2.411, 16.635], [3.872, 0.846, 21.69], [2.114, 8.484, 23.7], [3.816, 0.966, 19.448], [7.665, 3.634, 15.655], [7.362, 0.847, 21.691], [0.367, 3.566, 21.877], [5.612, 8.488, 23.706], [2.118, 4.68, 22.166], [9.115, 6.043, 23.646], [5.617, 3.241, 23.692], [2.815, 3.599, 12.19], [3.222, 1.354, 15.965], [0.112, 6.733, 16.476], [3.795, 2.951, 14.603], [9.524, 8.666, 16.211], [9.205, 9.152, 18.214], [5.855, 3.502, 14.311], [2.992, 6.9, 12.158], [3.913, 6.818, 15.793], [5.707, 5.211, 15.642], [3.13, 5.413, 14.061], [6.774, 4.655, 13.068], [1.758, 10.345, 14.789], [6.116, 8.228, 16.238], [3.87, 4.987, 17.959], [4.2, 0.097, 14.258], [7.054, 2.394, 17.866], [6.17, 0.05, 13.776], [10.217, 10.084, 14.855], [3.337, 8.126, 14.197]]}, "structure_after_r2SCAN": {"cell_angstrom": [10.5, 10.5, 29.0], "elements": "O O Si O O O O O O Si Si O Si Si Si O O O Si O O O Si O O O Si Si O O Si O O O Si O Si O O Si O O O O O Si O Si O Si Si O O Si Si Si O O O O O Si O O O O Si Si O O O O Hf O O Hf Hf O O Hf O O O Hf O O O O O O O O O Hf O O O Hf Hf O O Hf O Hf O O Hf O Hf O Hf O O O Hf O Hf Hf O O O O O Hf Hf O Hf Hf Hf Hf O O O O O O Hf O O O O Hf O O O Sc Sc O O Sc Sc Sm Sm O O O O O O O O Sc Sc O", "tags": "01111011100000101111101111100001011011100010001001100011011011101101010121122121111122211211222211222111122221212111122222112112111111221122222211111111111111111111", "positions_angstrom": [[4.499, 5.243, 8.118], [2.143, 2.817, 9.625], [8.51, 4.843, 12.607], [6.784, 8.11, 13.38], [8.656, 6.001, 15.728], [5.368, 9.921, 7.948], [9.911, 1.557, 14.866], [10.17, 2.588, 9.876], [1.414, 3.269, 14.198], [0.792, 3.009, 8.769], [7.914, 2.068, 6.494], [8.447, 5.785, 8.628], [2.76, 0.124, 5.754], [0.438, 2.083, 5.984], [7.724, 5.873, 10.077], [2.792, 8.955, 5.34], [6.254, 1.344, 15.253], [7.562, 7.352, 10.782], [3.117, 9.508, 13.77], [8.674, 4.943, 11.01], [0.951, 0.242, 10.456], [0.823, 3.657, 5.599], [6.458, 8.097, 11.736], [6.255, 1.106, 9.935], [0.754, 6.621, 14.239], [8.763, 0.732, 10.922], [2.917, 3.721, 13.732], [3.788, 9.513, 8.141], [1.086, 4.467, 8.05], [6.609, 2.054, 5.489], [2.963, 7.455, 6.171], [4.96, 7.743, 11.516], [4.731, 3.863, 5.864], [9.548, 3.786, 13.25], [4.718, 4.909, 9.679], [4.02, 1.155, 5.335], [3.265, 2.773, 10.758], [0.753, 7.006, 11.642], [6.732, 9.747, 11.646], [8.201, 5.135, 7.171], [9.337, 1.757, 5.741], [6.716, 5.608, 6.602], [0.229, 1.638, 12.426], [8.079, 3.522, 7.198], [2.84, 0.066, 7.373], [6.01, 0.874, 8.364], [6.257, 5.268, 9.995], [5.057, 2.26, 6.022], [9.622, 5.495, 6.4], [10.28, 1.305, 10.887], [7.171, 0.76, 11.208], [3.342, 8.028, 7.648], [1.396, 0.926, 5.294], [5.08, 5.308, 6.589], [2.51, 10.395, 10.85], [10.523, 2.604, 13.725], [7.493, 1.018, 7.685], [2.557, 9.471, 12.213], [8.933, 6.361, 13.134], [1.676, 6.366, 6.188], [3.536, 5.615, 10.43], [7.593, 4.822, 16.013], [3.377, 1.212, 11.206], [4.261, 6.503, 5.791], [3.293, 9.598, 9.692], [9.815, 8.642, 13.335], [0.707, 5.04, 6.538], [10.415, 7.146, 12.954], [0.707, 1.94, 7.566], [4.636, 3.325, 10.132], [5.08, 1.998, 7.635], [6.779, 1.522, 12.604], [9.604, 4.402, 21.941], [6.043, 9.91, 19.586], [7.968, 10.212, 17.605], [4.353, 1.816, 23.047], [7.853, 1.816, 23.049], [8.176, 7.572, 18.378], [6.102, 5.765, 23.422], [2.54, 8.619, 18.021], [2.677, 9.9, 19.832], [6.116, 7.117, 19.604], [10.914, 7.371, 18.237], [8.167, 7.841, 14.83], [0.849, 8.539, 21.665], [9.605, 2.96, 23.471], [4.352, 8.538, 21.662], [2.638, 4.606, 19.799], [6.019, 1.939, 19.693], [4.356, 5.816, 21.463], [0.928, 10.015, 17.808], [2.348, 7.414, 16.449], [7.847, 8.537, 21.664], [9.597, 9.651, 21.948], [7.85, 5.818, 21.463], [9.598, 0.516, 23.421], [1.238, 4.878, 17.518], [0.973, 5.806, 19.322], [6.1, 9.655, 21.951], [7.857, 3.288, 21.655], [2.602, 2.958, 23.464], [0.811, 0.75, 19.395], [3.925, 10.162, 17.507], [5.998, 3.338, 18.256], [9.606, 5.054, 19.78], [0.853, 5.819, 21.462], [6.105, 4.404, 21.94], [6.101, 0.52, 23.428], [0.849, 7.062, 23.051], [9.563, 9.871, 19.826], [4.351, 7.062, 23.051], [4.51, 7.607, 17.84], [9.597, 8.206, 23.476], [6.098, 4.63, 19.829], [8.062, 1.313, 15.989], [2.613, 7.157, 19.487], [7.796, 5.896, 19.37], [0.851, 1.815, 23.045], [2.6, 5.763, 23.418], [4.355, 3.287, 21.653], [2.601, 0.516, 23.418], [0.849, 0.568, 21.462], [7.436, 4.812, 17.662], [7.932, 0.904, 19.334], [7.847, 7.062, 23.052], [4.498, 2.172, 17.611], [2.678, 3.434, 17.868], [2.6, 9.65, 21.946], [6.364, 8.503, 18.088], [4.337, 6.113, 19.346], [8.149, 10.045, 14.837], [9.707, 1.859, 19.256], [2.48, 1.942, 19.273], [2.194, 2.17, 16.494], [4.358, 0.568, 21.464], [2.6, 8.205, 23.474], [4.284, 0.73, 19.248], [7.961, 3.338, 15.44], [7.848, 0.568, 21.465], [0.853, 3.288, 21.651], [6.098, 8.209, 23.48], [2.604, 4.402, 21.94], [9.601, 5.765, 23.42], [6.103, 2.962, 23.466], [2.878, 3.562, 12.12], [3.701, 1.155, 15.833], [0.59, 6.56, 16.17], [4.078, 2.778, 14.41], [9.889, 8.437, 15.958], [9.663, 8.907, 17.974], [6.137, 3.166, 14.103], [2.963, 6.764, 12.113], [4.416, 6.645, 15.614], [6.057, 4.919, 15.482], [3.32, 5.25, 14.053], [7.006, 4.505, 12.993], [1.962, 10.148, 14.73], [6.549, 7.981, 16.085], [4.335, 4.77, 17.774], [4.386, -0.038, 14.105], [7.568, 2.186, 17.746], [6.372, -0.188, 13.756], [10.451, 9.96, 14.648], [3.594, 8.012, 14.059]]}, "notes_on_the_results": {"known_limit": "Where our DFT code holds a lanthanide's 4f shell in the core, it uses pslibrary's PAW files with an added f projector. That projector was set by agreement with VASP, so a repeat in VASP isn't wholly independent. "}, "run_times": ["melt and quench of 2 cells with the learned potential PET-MAD, 64 runs (164 atoms): 2,531 to 5,647 s each on 4 vCPUs (AMD EPYC, Intel Xeon).", "r²SCAN relaxation in our DFT code, 128 runs (164 atoms): 131 to 772 s each on 16 vCPUs (AMD EPYC, Intel Xeon).", "HSE06 single point in our DFT code, 4 runs (164 atoms): 539 to 1,003 s each on 16 vCPUs (AMD EPYC, Intel Xeon)."]}